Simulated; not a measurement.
{"material": "amorphous Hf₃₁Y₂₉Zr₂₆Al₁₄ oxide", "family": "amorphous high-κ oxides", "design": {"base": "Hf", "second": "Zr", "second_percent": 26, "third": "Al", "third_percent": 14, "fourth": "Y", "fourth_percent": 29, "nitrogen": 0}, "nominal_atomic_percent": {"Al": 5.03, "Hf": 11.13, "O": 64.09, "Y": 10.41, "Zr": 9.34}, "method": "One cell of this glass, which learned potentials quenched from the melt and DFT then relaxed. One cell's values scatter about the glass's. Springs kept the hot anions from pairing. So fast a quench leaves more disorder than a real glass has, and the composition may really crystallise or unmix. VASP then calculated the cells in r²SCAN+rVV10 at one k-point, without spin. A learned potential proposes how the ions follow a strain or a field, and directions in which it slides are pinned. That can leave one cell's modulus a fifth too high. The moduli are Voigt's averages, an upper bound. Neighbours are counted within 1.32 times the cation's usual distance to its three nearest anions, and their means are over the cations. The mean bond length averages each kind of bond's median. The formation energy is from the elements' crystals and molecules, with no correction. The electrons' responses are plain r²SCAN's. The spectrum is of independent electrons on a finer mesh, with the empty bands raised by HSE06's shift. Tauc's line is fitted where α is 30,000 to 200,000 per cm, and no gap is given where it ends well below the cells' lowest transitions. The index is at 633 nm, from ε∞ in a finite field, with that spectrum's dispersion.", "check_against_measurements": {"summary": "Against measurements on dense films and bulk glasses of oxides and oxynitrides, this method's mean error, and its root-mean-square error in a change, were: density 1% low and 5% (45 cases); Young's modulus 18% low and 21% (29 cases); index 1% high and 3% (34 cases); dielectric constant κ 3% low and 37% (76 cases); Tauc gap 13% low and 23% (31 cases, and 1 with no value). Over amorphous materials of all sorts, they were 1% high and 2% for 50 bond lengths, and 1% high and 13% for 53 coordination numbers. No formation energy or thermal conductivity was compared.", "properties": {"density": {"bar": "met", "least_change_taken_as_resolved": "12%"}, "Young's modulus": {"bar": "missed, with an error in a change of 21% (23% among films), against a bar of 11% and 64% for predicting no change", "least_change_taken_as_resolved": "26%"}, "refractive index": {"bar": "missed, with an error in a change of 4.1% among films, against a bar of 3.5% and 19% for predicting no change", "least_change_taken_as_resolved": "7%"}, "dielectric constant κ": {"bar": "missed, with an error in a change of 37% (45% among films), against a bar of 15% and 90% for predicting no change", "least_change_taken_as_resolved": "57%"}, "Tauc gap": {"bar": "missed, with an error in a change of 23%, against a bar of 9% and 39% for predicting no change", "least_change_taken_as_resolved": "26%"}, "mean bond length": {"bar": "missed, with an error in a change of 2.7% among films, against a bar of 2% and 22% for predicting no change", "least_change_taken_as_resolved": "4%"}, "mean coordination number": {"bar": "missed, with an error in a change of 13% (15% among films), against a bar of 10% and 69% for predicting no change", "least_change_taken_as_resolved": "17%"}}}, "atoms_in_the_cell": {"Al": 5, "Hf": 11, "O": 64, "Y": 11, "Zr": 9}, "density_g_per_cm3": 6.468, "youngs_modulus_gpa": 124.742, "mean_coordination": 6.194, "mean_bond_length_angstrom": 2.148, "formation_energy_ev_per_atom": -3.685, "static_dielectric_constant": 18.948, "refractive_index": 2.043, "tauc_gap_ev": 5.237, "bulk_modulus_gpa": 115.671, "shear_modulus_gpa": 47.241, "electronic_dielectric_constant": 4.052, "hse06_gap_between_levels_at_gamma_ev": 4.883, "failures": [], "structure_from_the_learned_potential": {"cubic_cell_side_angstrom": 10.837, "positions_angstrom": {"Al": [[3.015, 7.809, 6.282], [8.795, 9.417, 8.498], [8.872, 4.518, 7.062], [7.874, 8.857, 2.928], [0.871, 7.185, 4.138]], "Hf": [[9.132, 1.485, 7.097], [4.089, 0.622, 3.182], [9.464, 4.926, 2.266], [9.658, 0.088, 0.775], [4.441, 8.201, 3.232], [3.669, 5.248, 3.61], [0.353, 4.308, 5.042], [0.969, 2.375, 2.086], [8.906, 7.157, 5.397], [6.784, 6.289, 1.745], [0.077, 6.84, 8.276]], "O": [[5.042, 10.002, 4.242], [8.015, 10.562, 7.284], [10.783, 0.561, 2.637], [4.208, 7.327, 5.03], [6.779, 4.924, 0.06], [8.087, 7.176, 3.387], [10.213, 3.293, 3.303], [7.86, 5.458, 5.939], [8.23, 1.016, 1.785], [9.681, 3.288, 5.993], [10.369, 5.742, 6.551], [0.688, 7.907, 2.527], [4.573, 3.421, 7.498], [3.694, 4.252, 1.928], [1.215, 5.198, 8.939], [0.21, 5.662, 1.123], [3.254, 9.596, 2.078], [8.019, 10.092, 4.132], [1.765, 3.565, 6.511], [6.313, 7.421, 0.058], [0.664, 9.68, 0.809], [3.74, 6.33, 7.339], [2.586, 1.254, 1.819], [6.239, 8.73, 2.198], [9.207, 5.259, 8.771], [7.694, 3.146, 7.621], [2.137, 0.281, 4.233], [7.194, 8.552, 8.938], [7.061, 8.145, 5.813], [9.519, 8.178, 7.194], [10.286, 5.861, 3.989], [3.638, 7.368, 10.502], [8.501, 10.522, 10.044], [10.349, 0.764, 5.633], [7.506, 4.543, 2.605], [0.178, 1.421, 0.022], [8.703, 6.458, 0.874], [3.798, 4.455, 9.814], [3.08, 6.871, 2.414], [10.522, 2.339, 8.379], [4.003, 8.976, 7.286], [7.535, 1.415, 5.436], [4.65, 9.849, 9.909], [8.92, 9.119, 1.511], [9.583, 7.874, 9.639], [2.081, 9.935, 9.202], [10.397, 8.373, 4.727], [5.334, 0.584, 6.924], [5.395, 6.356, 3.125], [6.379, 6.028, 8.299], [5.847, 2.227, 10.373], [2.932, 1.568, 9.332], [1.552, 3.497, 0.557], [1.72, 3.074, 3.921], [2.097, 0.508, 7.06], [2.046, 8.548, 4.711], [1.168, 7.489, 10.316], [5.306, 1.641, 2.084], [10.359, 10.533, 8.191], [1.887, 5.755, 4.647], [4.963, 4.505, 4.977], [4.149, 1.86, 4.777], [9.267, 3.49, 0.835], [1.452, 7.801, 7.211]], "Y": [[0.412, 9.633, 6.316], [10.589, 3.802, 10.043], [3.794, 2.541, 0.374], [5.845, 2.691, 5.926], [4.959, 7.676, 8.887], [2.466, 5.651, 0.49], [5.813, 6.218, 6.033], [6.633, 9.656, 0.069], [7.085, 2.828, 1.214], [9.054, 1.29, 3.907], [6.047, 3.881, 9.074]], "Zr": [[7.817, 6.633, 9.685], [2.971, 4.572, 7.951], [6.703, 10.187, 5.744], [10.456, 7.656, 0.786], [3.909, 10.831, 8.199], [2.57, 8.987, 10.812], [0.999, 0.878, 9.043], [1.315, 9.817, 2.892], [2.322, 1.826, 5.519]]}}, "structure_relaxed_by_dft": {"cubic_cell_side_angstrom": 10.811, "positions_angstrom": {"Al": [[3.01, 7.775, 6.264], [8.769, 9.396, 8.48], [8.866, 4.502, 7.05], [7.85, 8.838, 2.919], [0.883, 7.164, 4.124]], "Hf": [[9.095, 1.475, 7.087], [4.082, 0.601, 3.169], [9.445, 4.917, 2.264], [9.633, 0.094, 0.773], [4.409, 8.167, 3.23], [3.641, 5.201, 3.609], [0.356, 4.296, 5.041], [0.967, 2.358, 2.076], [8.893, 7.14, 5.388], [6.759, 6.276, 1.743], [0.078, 6.834, 8.268]], "O": [[5.021, 9.954, 4.239], [7.988, 10.526, 7.264], [10.749, 0.56, 2.627], [4.197, 7.28, 5.017], [6.763, 4.912, 0.062], [8.059, 7.158, 3.387], [10.218, 3.286, 3.296], [7.852, 5.441, 5.928], [8.209, 1.019, 1.784], [9.648, 3.271, 5.967], [10.352, 5.716, 6.538], [0.668, 7.882, 2.518], [4.557, 3.412, 7.464], [3.718, 4.228, 1.907], [1.219, 5.195, 8.927], [0.203, 5.64, 1.102], [3.243, 9.562, 2.078], [8.006, 10.068, 4.121], [1.753, 3.554, 6.499], [6.278, 7.403, 0.052], [0.659, 9.663, 0.806], [3.731, 6.314, 7.325], [2.587, 1.241, 1.816], [6.217, 8.702, 2.191], [9.19, 5.261, 8.749], [7.69, 3.136, 7.62], [2.126, 0.295, 4.219], [7.162, 8.537, 8.919], [7.041, 8.119, 5.795], [9.495, 8.156, 7.184], [10.272, 5.851, 3.977], [3.624, 7.353, 10.496], [8.48, 10.508, 10.011], [10.33, 0.766, 5.621], [7.488, 4.536, 2.612], [0.181, 1.426, 0.026], [8.678, 6.446, 0.881], [3.802, 4.439, 9.789], [3.029, 6.824, 2.437], [10.481, 2.354, 8.362], [3.995, 8.956, 7.256], [7.522, 1.41, 5.431], [4.607, 9.83, 9.909], [8.891, 9.099, 1.502], [9.548, 7.881, 9.617], [2.063, 9.924, 9.168], [10.394, 8.352, 4.724], [5.317, 0.589, 6.902], [5.352, 6.328, 3.1], [6.363, 6.01, 8.275], [5.84, 2.198, 10.336], [2.919, 1.589, 9.29], [1.56, 3.483, 0.559], [1.764, 3.109, 3.898], [2.091, 0.509, 7.033], [2.069, 8.535, 4.673], [1.155, 7.48, 10.262], [5.31, 1.602, 2.066], [10.326, 10.516, 8.166], [1.881, 5.756, 4.687], [4.963, 4.485, 4.95], [4.159, 1.854, 4.74], [9.246, 3.469, 0.849], [1.448, 7.775, 7.18]], "Y": [[0.429, 9.624, 6.302], [10.563, 3.811, 10.03], [3.79, 2.527, 0.368], [5.839, 2.686, 5.904], [4.945, 7.652, 8.876], [2.467, 5.63, 0.494], [5.807, 6.194, 6.02], [6.611, 9.65, 0.078], [7.059, 2.82, 1.219], [9.036, 1.306, 3.902], [6.026, 3.87, 9.051]], "Zr": [[7.791, 6.626, 9.662], [2.953, 4.56, 7.932], [6.676, 10.153, 5.722], [10.428, 7.641, 0.775], [3.894, 10.806, 8.177], [2.565, 8.982, 10.781], [0.992, 0.896, 9.008], [1.303, 9.789, 2.891], [2.338, 1.83, 5.503]]}}, "run_times": ["melt and quench on the learned potential PET-MAD-S 1.6, 6 runs (98 to 103 atoms): 6,824 to 12,805 s each on 4 vCPUs (AMD EPYC).", "r²SCAN+rVV10 relaxation in VASP, 6 runs (98 to 103 atoms): 237 to 653 s each on 16 vCPUs (AMD EPYC, Intel Xeon).", "r²SCAN response to a field in VASP, 4 runs (98 to 103 atoms): 866 to 2,305 s each on 16 vCPUs (AMD EPYC, Intel Xeon).", "r²SCAN+rVV10 force constants in VASP, 4 runs (98 to 103 atoms): 477 to 1,071 s each on 16 vCPUs (AMD EPYC, Intel Xeon).", "r²SCAN+rVV10 elastic constants in VASP, 6 runs (98 to 103 atoms): 825 to 1,322 s each on 16 vCPUs (AMD EPYC, Intel Xeon).", "HSE06 levels in VASP, 4 runs (98 to 103 atoms): 196 to 345 s each on 16 vCPUs (AMD EPYC, Intel Xeon).", "r²SCAN optical spectrum in VASP, 4 runs (98 to 103 atoms): 607 to 1,011 s each on 16 vCPUs (AMD EPYC)."]}